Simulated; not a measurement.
{"material": "ZrAs on 4H-SiC(0001)", "family": "contacts to silicon carbide", "design": {"semiconductor": "4H-SiC", "face": "(0001)", "contact": "ZrAs"}, "name": "ZrAs on 4H-SiC(0001)", "semiconductor": "4H-SiC", "semiconductor_face": "(0001)", "contact": "ZrAs", "contact_structure": "relaxed from COD 9008970", "contact_space_group": "P6_3/mmc", "spin": "none, so any magnetic order is left out", "terminating_element": null, "segregated_element": null, "method": "Periodic cells of alternating semiconductor and contact, each with two interfaces and its own orientation of the contact, which takes the strain. The learned potential PET-MAD chose each cell's endings and arrangement. Our DFT code then relaxed all but the semiconductor's middle in r²SCAN (PAW, 480 eV). A barrier joins r²SCAN's Fermi level to the bulk's HSE06 band edges through the electrostatic potential in that middle, with spin–orbit coupling in the valence edge. It is the named face's, and the interface energy is the mean of that face's and the opposite one's. The interface energy is against the bulk semiconductor and the strained contact, whose strain energy is the learned potential's, at the chemical potentials given, which are in the middle of any range that is left free, and against the pure element for any added atoms. That with no reservoir has each cell at the potentials that favour it least, of those that the two crystals allow. A relaxation has settled once its forces are under 0.12 eV/Å and the next step promises under 0.03 eV, or once they are under 0.35 eV/Å and two steps have gained under 0.03 eV.", "check_against_measurements": {"summary": "This method failed its comparison with measurements on such contacts. Against 8 published barriers of cleanly laid or reacted contacts on bare 6H-SiC, it was 0.39 eV off (root mean square), and 0.18 eV too high on average. Seven more, on oxygen-covered 3C-SiC, were 0.71 eV too low. Over all 15, the difference between two contacts was 0.51 eV off, which is worse than the 0.41 eV of predicting none, and had the right sign in only 12 of 23 pairs that differ by 0.2 eV or more. Most compounds, and interface energies, are unchecked. The calculated gaps are 0.11 to 0.14 eV under the measured ones in Hara's thesis (Kyoto University). So these values are this method's, and aren't known to be a real contact's.", "properties": {}}, "notes": ["with one cell, the barrier is that of the arrangement found, and another search could give a different one", "on this polar face the barrier is rough, as the potential's slope in the semiconductor's middle is followed in a straight line to the face", "arsenic's chemical potential is against its layers as r²SCAN relaxed them, which lie much further apart than in grey arsenic", "every interface is clean and at 0 K; the search lets the outer 3 to 4 Å of each crystal mix, which for a reactive metal can take up most or all of the contact, as that may be only 11 Å thick", "the search is short and can miss the lowest arrangement, and the barriers have no image lowering or band bending", "the k-mesh is shifted to leave out the zone's centre, so states at a band's very edge aren't sampled; a negative barrier means that the Fermi level lies in the band, and its size is rough", "VASP supplied the band edges' small steps from the k-mesh to the true extrema, and the spin–orbit shift", "the search could add or remove outer atoms, so the element that meets the contact needn't be the one that usually ends this face"], "electron_barrier_eV": 1.36, "hole_barrier_eV": 1.77, "hse06_band_gap_eV": 3.14, "interface_energy_J_per_m2": 2.07, "interface_energy_with_no_reservoir_J_per_m2": 3.19, "values_are": "means over the cells", "cells_without_a_result": 0, "barrier_standard_error_eV": 0.27, "barrier_standard_error_is": "from the 0.27 eV by which such a contact's cells usually scatter", "chemical_potentials_against_the_elements_eV": {"Si": -0.36, "C": -0.36, "Zr": -1.34, "As": -1.34}, "cells": [{"contact_face": "(0001)", "contact_strains_percent": [6.2, 6.2], "area_angstrom2": 57.4, "formula": "C63As24Si63Zr30", "electron_barrier_eV": 1.36, "hole_barrier_eV": 1.77, "interface_energy_J_per_m2": 2.07, "rough_electron_barrier_at_the_opposite_face_eV": 1.2, "k_mesh": [4, 4, 1], "largest_force_eV_per_angstrom": 0.119, "relaxation_settled": true, "thickest_mixed_layer_angstrom": 0.0, "contact_atoms": 54, "contact_atoms_over_3.6_angstrom_from_the_semiconductors": 42, "structure_from_the_learned_potential": {"lattice_angstrom": [[-1.538, 7.991, 0.0], [-6.152, -5.327, 0.0], [1.544, 3.567, 43.147]], "species": ["Zr", "Zr", "Zr", "Zr", "As", "As", "As", "As", "Zr", "Zr", "Zr", "Zr", "Zr", "C", "C", "C", "C", "C", "C", "C", "Si", "Si", "Si", "Si", "Si", "Si", "Si", "C", "C", "C", "C", "C", "C", "C", "Si", "Si", "Si", "Si", "Si", "Si", "Si", "C", "C", "C", "C", "C", "C", "C", "Si", "Si", "Si", "Si", "Si", "Si", "Si", "C", "C", "C", "C", "C", "C", "C", "Si", "Si", "Si", "Si", "Si", "Si", "Si", "C", "C", "C", "C", "C", "C", "C", "Si", "Si", "Si", "Si", "Si", "Si", "Si", "C", "C", "C", "C", "C", "C", "C", "Si", "Si", "Si", "Si", "Si", "Si", "Si", "C", "C", "C", "C", "C", "C", "C", "Si", "Si", "Si", "Si", "Si", "Si", "Si", "C", "C", "C", "C", "C", "C", "C", "Si", "Si", "Si", "Si", "Si", "Si", "Si", "C", "C", "C", "C", "C", "C", "C", "Si", "Si", "Si", "Si", "Si", "Si", "Si", "Zr", "Zr", "Zr", "Zr", "Zr", "As", "As", "As", "As", "Zr", "Zr", "Zr", "Zr", "As", "As", "As", "As", "Zr", "Zr", "Zr", "Zr", "As", "As", "As", "As", "Zr", "Zr", "Zr", "Zr", "As", "As", "As", "As", "Zr", "Zr", "Zr", "Zr", "As", "As", "As", "As"], "cartesian_positions_angstrom": [[-6.153, -3.552, -15.425], [-3.923, 2.942, -15.32], [-3.182, -0.738, -15.318], [-6.74, 0.456, -15.318], [-3.078, 5.328, -14.023], [-5.442, -1.354, -13.669], [-2.259, 1.286, -13.667], [-6.144, 2.726, -13.671], [-6.152, -3.55, -12.254], [-4.617, 0.889, -12.274], [-3.244, -1.815, -12.091], [-2.958, 3.422, -12.096], [-1.488, 6.379, -12.094], [-3.079, 5.326, -10.432], [-4.648, -2.701, -10.408], [-0.016, 0.043, -10.408], [-1.495, 2.652, -10.408], [-6.167, 0.103, -10.426], [-3.162, -0.064, -10.429], [-4.519, 2.62, -10.428], [-1.497, 4.452, -9.793], [-1.575, -0.858, -9.794], [-4.624, 4.391, -9.793], [-4.707, -0.893, -9.765], [-6.11, 1.853, -9.764], [-3.031, 1.697, -9.763], [-6.154, -3.555, -9.657], [-4.611, 4.429, -7.894], [-1.534, 4.444, -7.894], [-1.547, -0.889, -7.895], [-4.637, -0.894, -7.874], [-6.145, 1.796, -7.873], [-3.062, 1.756, -7.872], [-6.153, -3.554, -7.812], [-1.539, 6.221, -7.261], [-3.083, -1.782, -7.261], [-3.07, 3.545, -7.26], [-4.615, 0.885, -7.244], [-6.162, -1.768, -7.22], [-6.139, 3.553, -7.22], [-1.542, 0.872, -7.22], [-1.539, 0.882, -5.339], [-3.074, 3.55, -5.362], [-6.155, -1.773, -5.339], [-1.538, 6.217, -5.362], [-3.078, -1.778, -5.362], [-4.614, 0.887, -5.353], [-6.147, 3.553, -5.34], [-6.152, -3.552, -4.718], [-1.541, 4.442, -4.724], [-4.613, -0.888, -4.723], [-6.152, 1.774, -4.723], [-1.54, -0.893, -4.724], [-3.077, 1.776, -4.723], [-4.61, 4.439, -4.724], [-6.152, -3.552, -2.836], [-1.538, 4.44, -2.836], [-4.614, -0.888, -2.836], [-6.152, 1.776, -2.836], [-1.538, -0.888, -2.836], [-3.076, 1.776, -2.836], [-4.614, 4.44, -2.836], [-4.614, -2.664, -2.205], [-6.152, 0.0, -2.205], [-3.076, 0.0, -2.205], [-4.614, 2.664, -2.205], [0.0, 0.0, -2.205], [-1.538, 2.664, -2.205], [-3.076, 5.327, -2.205], [-4.614, -2.664, -0.312], [-6.152, 0.0, -0.312], [-3.076, 0.0, -0.312], [-4.614, 2.664, -0.312], [0.0, 0.0, -0.312], [-1.538, 2.664, -0.312], [-3.076, 5.327, -0.312], [-6.152, -3.552, 0.312], [-1.538, 4.44, 0.312], [-4.614, -0.888, 0.312], [-6.152, 1.776, 0.312], [-1.538, -0.888, 0.312], [-3.076, 1.776, 0.312], [-4.614, 4.44, 0.312], [-6.152, -3.552, 2.199], [-1.538, 4.44, 2.199], [-4.614, -0.888, 2.199], [-6.152, 1.776, 2.199], [-1.538, -0.888, 2.199], [-3.076, 1.776, 2.199], [-4.614, 4.44, 2.199], [-1.538, 0.888, 2.83], [-3.076, 3.552, 2.83], [-6.152, -1.776, 2.83], [-1.538, 6.215, 2.83], [-3.076, -1.776, 2.83], [-4.614, 0.888, 2.83], [-6.152, 3.552, 2.83], [-1.542, 0.891, 4.726], [-3.071, 3.557, 4.726], [-6.149, -1.78, 4.726], [-1.532, 6.216, 4.731], [-3.075, -1.774, 4.724], [-4.615, 0.894, 4.731], [-6.154, 3.549, 4.731], [-6.157, -3.557, 5.352], [-1.528, 4.438, 5.351], [-4.616, -0.885, 5.34], [-6.151, 1.777, 5.366], [-1.534, -0.885, 5.34], [-3.078, 1.786, 5.352], [-4.613, 4.437, 5.34], [-4.613, 4.437, 7.224], [-4.618, -0.883, 7.223], [-1.534, -0.883, 7.223], [-3.08, 1.793, 7.25], [-6.161, -3.563, 7.25], [-1.522, 4.438, 7.25], [-6.15, 1.778, 7.28], [-3.074, 5.33, 7.834], [-3.077, 0.003, 7.834], [-4.613, -2.663, 7.834], [-1.536, 2.666, 7.886], [-6.137, -0.005, 7.898], [-1.551, 7.984, 7.899], [-4.613, 2.682, 7.899], [-3.074, 5.33, 9.698], [-3.08, 0.005, 9.698], [-4.616, -2.665, 9.698], [-1.539, 2.666, 9.802], [-6.12, -0.009, 9.83], [-1.564, 7.968, 9.831], [-4.622, 2.701, 9.832], [-1.562, 4.469, 10.386], [-6.115, -3.545, 10.387], [-3.088, 1.744, 10.388], [-4.539, -0.93, 10.407], [-6.151, 1.777, 10.401], [-4.615, 4.532, 10.409], [-1.615, -0.932, 10.409], [-1.529, 2.664, 12.405], [-6.106, -0.097, 12.51], [-0.112, 0.008, 12.506], [-4.544, 2.761, 12.511], [-3.082, -1.756, 12.843], [-2.308, 0.523, 14.068], [-3.006, 4.432, 14.05], [-5.434, -2.256, 14.064], [-6.148, 1.787, 14.454], [-2.415, 6.603, 15.598], [-4.5, -0.054, 15.594], [-5.37, 4.136, 15.596], [-1.54, 2.687, 15.647], [-6.15, -4.438, 17.2], [-3.072, -1.763, 17.263], [-6.904, -0.427, 17.208], [-3.851, 2.24, 17.206], [-1.526, 2.672, 18.843], [-4.625, 0.038, 18.854], [-2.271, 6.684, 18.854], [-5.397, 3.983, 18.852], [-2.305, 0.454, 20.266], [-5.372, -2.2, 20.266], [-3.074, 4.457, 20.247], [-6.144, 1.789, 20.299], [-6.156, -4.418, 21.682], [-3.061, -1.774, 21.687], [-6.935, -0.446, 21.685], [-3.824, 2.249, 21.685], [-1.536, 2.677, 23.326], [-4.609, 0.012, 23.294], [-2.301, 6.67, 23.322], [-5.377, 4.01, 23.322], [-6.146, -4.426, 24.942], [-3.109, -1.71, 24.957], [-6.853, -0.424, 24.956], [-3.868, 2.177, 24.956], [-2.26, 0.475, 26.395], [-5.383, -2.248, 26.395], [-3.071, 4.454, 26.22], [-6.179, 1.818, 26.396]]}, "structure_relaxed_in_r2scan": {"lattice_angstrom": [[-1.538, 7.991, 0.0], [-6.152, -5.327, 0.0], [1.542, 3.564, 43.186]], "species": ["Zr", "Zr", "Zr", "Zr", "As", "As", "As", "As", "Zr", "Zr", "Zr", "Zr", "Zr", "C", "C", "C", "C", "C", "C", "C", "Si", "Si", "Si", "Si", "Si", "Si", "Si", "C", "C", "C", "C", "C", "C", "C", "Si", "Si", "Si", "Si", "Si", "Si", "Si", "C", "C", "C", "C", "C", "C", "C", "Si", "Si", "Si", "Si", "Si", "Si", "Si", "C", "C", "C", "C", "C", "C", "C", "Si", "Si", "Si", "Si", "Si", "Si", "Si", "C", "C", "C", "C", "C", "C", "C", "Si", "Si", "Si", "Si", "Si", "Si", "Si", "C", "C", "C", "C", "C", "C", "C", "Si", "Si", "Si", "Si", "Si", "Si", "Si", "C", "C", "C", "C", "C", "C", "C", "Si", "Si", "Si", "Si", "Si", "Si", "Si", "C", "C", "C", "C", "C", "C", "C", "Si", "Si", "Si", "Si", "Si", "Si", "Si", "C", "C", "C", "C", "C", "C", "C", "Si", "Si", "Si", "Si", "Si", "Si", "Si", "Zr", "Zr", "Zr", "Zr", "Zr", "As", "As", "As", "As", "Zr", "Zr", "Zr", "Zr", "As", "As", "As", "As", "Zr", "Zr", "Zr", "Zr", "As", "As", "As", "As", "Zr", "Zr", "Zr", "Zr", "As", "As", "As", "As", "Zr", "Zr", "Zr", "Zr", "As", "As", "As", "As"], "cartesian_positions_angstrom": [[-6.152, -3.563, -15.347], [-3.881, 2.95, -15.335], [-3.153, -0.778, -15.337], [-6.784, 0.495, -15.32], [-3.078, 5.324, -14.015], [-5.42, -1.33, -13.688], [-2.282, 1.293, -13.668], [-6.128, 2.722, -13.642], [-6.173, -3.519, -12.244], [-4.607, 0.88, -12.242], [-3.234, -1.812, -12.07], [-2.982, 3.443, -12.079], [-1.49, 6.36, -12.064], [-3.075, 5.326, -10.427], [-4.642, -2.689, -10.413], [-0.008, 0.033, -10.414], [-1.507, 2.65, -10.406], [-6.168, 0.078, -10.415], [-3.139, -0.052, -10.412], [-4.537, 2.63, -10.411], [-1.502, 4.445, -9.794], [-1.568, -0.861, -9.796], [-4.625, 4.398, -9.798], [-4.691, -0.885, -9.765], [-6.11, 1.84, -9.764], [-3.041, 1.708, -9.763], [-6.153, -3.556, -9.68], [-4.612, 4.434, -7.891], [-1.537, 4.443, -7.889], [-1.544, -0.89, -7.89], [-4.635, -0.893, -7.87], [-6.147, 1.793, -7.87], [-3.064, 1.759, -7.867], [-6.153, -3.553, -7.826], [-1.539, 6.219, -7.261], [-3.081, -1.779, -7.262], [-3.073, 3.548, -7.261], [-4.615, 0.887, -7.247], [-6.162, -1.77, -7.228], [-6.141, 3.554, -7.228], [-1.542, 0.875, -7.227], [-1.538, 0.882, -5.339], [-3.075, 3.55, -5.357], [-6.157, -1.775, -5.339], [-1.538, 6.216, -5.357], [-3.078, -1.777, -5.358], [-4.615, 0.887, -5.35], [-6.148, 3.553, -5.34], [-6.152, -3.553, -4.721], [-1.541, 4.441, -4.726], [-4.614, -0.888, -4.726], [-6.152, 1.775, -4.726], [-1.539, -0.892, -4.726], [-3.077, 1.775, -4.726], [-4.611, 4.44, -4.726], [-6.152, -3.552, -2.836], [-1.538, 4.44, -2.836], [-4.614, -0.888, -2.836], [-6.152, 1.776, -2.836], [-1.538, -0.888, -2.836], [-3.076, 1.776, -2.836], [-4.614, 4.44, -2.836], [-4.614, -2.664, -2.205], [-6.152, 0.0, -2.205], [-3.076, 0.0, -2.205], [-4.614, 2.664, -2.205], [0.0, 0.0, -2.205], [-1.538, 2.664, -2.205], [-3.076, 5.327, -2.205], [-4.614, -2.664, -0.312], [-6.152, 0.0, -0.312], [-3.076, 0.0, -0.312], [-4.614, 2.664, -0.312], [0.0, 0.0, -0.312], [-1.538, 2.664, -0.312], [-3.076, 5.327, -0.312], [-6.152, -3.552, 0.312], [-1.538, 4.44, 0.312], [-4.614, -0.888, 0.312], [-6.152, 1.776, 0.312], [-1.538, -0.888, 0.312], [-3.076, 1.776, 0.312], [-4.614, 4.44, 0.312], [-6.152, -3.552, 2.199], [-1.538, 4.44, 2.199], [-4.614, -0.888, 2.199], [-6.152, 1.776, 2.199], [-1.538, -0.888, 2.199], [-3.076, 1.776, 2.199], [-4.614, 4.44, 2.199], [-1.538, 0.888, 2.83], [-3.076, 3.552, 2.83], [-6.152, -1.776, 2.83], [-1.538, 6.215, 2.83], [-3.076, -1.776, 2.83], [-4.614, 0.888, 2.83], [-6.152, 3.552, 2.83], [-1.544, 0.891, 4.718], [-3.072, 3.557, 4.718], [-6.151, -1.779, 4.718], [-1.533, 6.216, 4.724], [-3.076, -1.774, 4.719], [-4.616, 0.894, 4.724], [-6.155, 3.549, 4.724], [-6.158, -3.556, 5.348], [-1.529, 4.439, 5.349], [-4.617, -0.884, 5.337], [-6.152, 1.778, 5.362], [-1.534, -0.884, 5.338], [-3.078, 1.787, 5.348], [-4.614, 4.437, 5.338], [-4.615, 4.44, 7.214], [-4.616, -0.882, 7.213], [-1.535, -0.883, 7.213], [-3.082, 1.794, 7.239], [-6.163, -3.56, 7.237], [-1.522, 4.44, 7.238], [-6.152, 1.779, 7.268], [-3.075, 5.329, 7.83], [-3.075, 0.006, 7.831], [-4.617, -2.66, 7.83], [-1.538, 2.668, 7.886], [-6.135, -0.003, 7.891], [-1.552, 7.985, 7.89], [-4.617, 2.684, 7.892], [-3.075, 5.331, 9.686], [-3.072, 0.009, 9.688], [-4.621, -2.659, 9.687], [-1.54, 2.672, 9.796], [-6.113, -0.005, 9.811], [-1.566, 7.975, 9.808], [-4.624, 2.705, 9.813], [-1.561, 4.494, 10.388], [-6.105, -3.546, 10.394], [-3.104, 1.739, 10.389], [-4.524, -0.923, 10.41], [-6.157, 1.782, 10.409], [-4.626, 4.54, 10.411], [-1.61, -0.935, 10.412], [-1.553, 2.68, 12.42], [-6.079, -0.082, 12.488], [-0.107, -0.005, 12.502], [-4.582, 2.779, 12.494], [-3.066, -1.787, 12.856], [-2.319, 0.528, 14.056], [-2.991, 4.406, 14.072], [-5.448, -2.281, 14.053], [-6.145, 1.782, 14.492], [-2.479, 6.635, 15.616], [-4.484, -0.135, 15.609], [-5.326, 4.192, 15.625], [-1.517, 2.651, 15.688], [-6.137, -4.437, 17.233], [-3.068, -1.762, 17.325], [-6.911, -0.428, 17.238], [-3.843, 2.228, 17.222], [-1.538, 2.664, 18.88], [-4.636, 0.04, 18.874], [-2.247, 6.686, 18.879], [-5.386, 3.953, 18.886], [-2.307, 0.449, 20.306], [-5.374, -2.211, 20.284], [-3.068, 4.454, 20.274], [-6.14, 1.774, 20.334], [-6.136, -4.43, 21.72], [-3.069, -1.79, 21.718], [-6.93, -0.449, 21.729], [-3.832, 2.258, 21.727], [-1.527, 2.66, 23.358], [-4.61, 0.005, 23.344], [-2.3, 6.671, 23.35], [-5.382, 4.002, 23.357], [-6.162, -4.434, 24.972], [-3.064, -1.726, 24.988], [-6.905, -0.431, 24.989], [-3.846, 2.198, 24.996], [-2.278, 0.46, 26.442], [-5.37, -2.228, 26.408], [-3.079, 4.442, 26.289], [-6.162, 1.801, 26.43]]}}], "notes_on_the_results": {"notes": ["the search could add or remove atoms at the chemical potentials given, as if from a reservoir, and the interface energy includes what that gained; had the two crystals been their only source, with pure elements left over, the same cells would give 3.19 J/m², or less if those elements reacted in turn"]}, "run_times": ["structure search with the learned potential PET-MAD (180 atoms): 583 s on 16 vCPUs (Intel Xeon).", "r²SCAN relaxation in our DFT code (180 atoms): 284 s on 16 vCPUs (Intel Xeon).", "r²SCAN single point in our DFT code (180 atoms): 915 s on 16 vCPUs (AMD EPYC)."]}